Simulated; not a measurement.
{"formula": "Sr3Al4Ge2", "space_group": "P-62m", "property": "optical response and colour of a metal", "method": {"name": "r²SCAN", "program": "dft", "known_error": "In our tests on 21 metals, its reflectance near 633 nm missed the measured one by 4 percentage points in the median, but by 19 to 28 in copper, TiN and AuAl₂, and in an earlier test by 38 in VN."}, "notes": ["The spectrum is that of independent particles, without local fields or spin–orbit coupling. The free electrons' damping isn't calculated, but taken as 0.1 eV. The transitions between bands are smeared by 0.1 eV, and their lifetimes, which would smooth peaks and dips, are left out.", "A reflectance is a flat surface's at normal incidence, and the colour is that of its mirror reflection in daylight. They and ε are means over polarisations. The film is free-standing and has that mean ε, and the sunlight is AM1.5G. The sphere is far smaller than the wavelength, and a value for a range is a mean over photon energy. The dip is the lowest clear local minimum from 390 to 750 nm, and its place is only rough.", "The lowest plasmon is taken as the first energy at which ε₁ rises through zero with an ε₂ under 2, or under 5 if that zero is sharp. The strongest peak of energy loss can lie far higher. Over 8 eV ε₁ often grazes zero, so the plasmon can be many eV wide, and another zero could have counted. Its energy hasn't been tested against measurement."], "structure": {"cell": {"a": 7.282, "c": 4.711}, "sites": [["Sr", "3f", 0.4273, 0, 0], ["Al", "1a", 0, 0, 0], ["Al", "3g", 0.7686, 0, 0.5], ["Ge", "2d", "1/3", "2/3", 0.5]], "relaxed_in": "r²SCAN", "starting_structure": "a calculated one from the Alexandria database"}, "values": {"unscreened_plasma_energy_of_free_electrons_eV": 3.49, "least_unscreened_plasma_energy_over_polarisations_eV": 3.0, "polarisation_of_plasmon_and_onset": "along c", "lowest_plasmon_eV": 13.34, "interband_onset_eV": null, "reflectance_percent": {"450 nm": 55, "550 nm": 58, "633 nm": 57, "650 nm": 56}, "permittivity_at_633_nm": {"ε1": 0.66, "ε2": 23}, "dip_in_reflectance": {"wavelength_nm": 450, "reflectance_percent": 55}, "interband_ε2": {"0.5 eV": 34, "0.75 eV": 29, "1 eV": 29, "1.25 eV": 39, "1.5 eV": 29, "2 eV": 23, "3 eV": 17, "5 eV": 3.7}, "colour_CIELAB": {"L*": 81, "a*": -2, "b*": 2, "C*": 2}, "sunlight_absorbed_by_an_opaque_piece_percent": 40, "daylight_through_a_10_nm_film_percent": 20, "width_of_hyperbolic_range_eV": 0.0, "absorption_of_a_small_sphere_in_water_um2_per_um3": {"400 to 700 nm": 15, "700 to 1350 nm": 4.6}, "mean_interband_ε2_from_800_to_2500_nm": 32}, "ground_state": {"method": "r²SCAN", "program": "dft", "energy_above_hull_meV_per_atom": 94, "magnetic_order": "none"}, "notes_on_the_results": {"notes": ["The free electrons' plasma energy is 3.49 eV (3.0 across c and 4.3 along c). The plasmon is given for light polarised along c, where the crystal conducts best. That polarisation's ε₁ first rises through zero at 1.18 eV, but with an ε₂ of 25 that is too damped to count as a plasmon. The lowest zero that is sharp, or has little loss, is the plasmon at 13.34 eV.", "Up to 8 eV, the mean ε₂ of the transitions between bands has a local peak of 42 at 1.3 eV. For light polarised along c, the ε₂ of the transitions between bands is already over 1 at 0.3 eV, the lowest energy that is looked at, so no onset is given. A clear window, in which it stays under 1 just above the plasmon, is looked for only where the plasmon lies under 5 eV.", "At 633 nm, by axis, ε is 4.6 + 26i across c and −7.3 + 18i along c. Depending on the polarisation, it reflects 55% across c and 61% along c, a contrast of 6 points.", "The absorption of a small sphere of it in water has no strong, clear peak between 0.5 and 5 eV, but rises to 137 μm² per μm³ by 5 eV. The sphere's plasmon needs ε₁ near −3.5 and a small ε₂.", "From 3.37 eV to 4.04 eV, ε₁ is negative for one polarisation and positive for another, and that is the widest of several such stretches. But to count as hyperbolic it has to be larger in size than ε₂ in both, and no such range is 0.05 eV wide. Within that stretch it comes nearest at 3.76 eV, where ε is −7.8 + 9.1i across c and 1.5 + 8.5i along c."]}, "run_times": {"this_property": ["r²SCAN single point with independent-particle optics (9 atoms, 324 k-points, 112 bands, k·p interpolation between the k-points): 62 s on 4 vCPUs (AMD EPYC)."]}}